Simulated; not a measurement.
{"formula": "CsAuO", "space_group": "I4/mmm", "property": "phonon spectrum", "method": {"name": "harmonic phonons by finite displacements in r²SCAN+rVV10", "program": "The DFT code for the forces and phonopy 4.13 for the interpolation, with our own scripts for the force constants and sums", "known_error": "In our tests of r²SCAN on insulators without moments, the highest optical frequency at Γ, without any longitudinal shift, was typically 1.3% from the measured one (91 crystals) and the entropy at 298 K 1.2% (62), with nine in ten within about 6 and 4%, but one soft polar mode was 30% too low."}, "notes": ["The force constants are from frozen waves at 4 distinct wavevectors, on a superlattice that is at least 12 Å across.", "The LO–TO splitting is from Born charges and ε∞ found by perturbation theory with r²SCAN.", "The optical frequencies at Γ are without the shift of the longitudinal modes.", "The sums over the modes are given whether or not the crystal survives to each temperature, and leave out anharmonicity and thermal expansion.", "An instability between the calculated wavevectors could be missed, as could a weak one to a uniform strain.", "The Debye temperature is that of a Debye spectrum with the same mean frequency, and can lie far from the usual one, which rests on the sound waves.", "The dispersion's lines are in the reciprocal axes of the conventional cell, and run from Γ up to the wave that doubles the primitive cell. A point with * is interpolated, which is least sure for the lowest branches, and can make a real mode imaginary. At ζ = 0 the longitudinal modes have their shift for that direction.", "Wavevectors q are in the reciprocal axes of the conventional cell. After ≡ comes the shortest equivalent one.", "The values leave out spin–orbit coupling.", "The remaining notes are on the crystal's structure and ground state.", "In our tests on compounds of Rh, Ir, Pd, Pt or Au with oxygen or a halogen, the gap in r²SCAN+rVV10 was typically 30 to 50% narrower than HSE06's, which may itself be too wide."], "caution": "The crystal's structure or ground state is in some doubt; see the notes after the results.", "structure": {"cell": {"a": 10.092, "c": 6.137}, "sites": [["Cs", "8i", 0.2981, 0, 0], ["Au", "8h", 0.3532, 0.3532, 0], ["O", "8j", 0.2163, 0.5, 0]], "relaxed_in": "r²SCAN+rVV10", "starting_structure": "a calculated one from the Materials Project"}, "values": {"has_imaginary_modes": false, "highest_frequency_cm-1": 568, "optical_frequencies_at_gamma_cm-1": [30, 30, 44, 50, 57, 57, 60, 62, 74, 74, 77, 80, 80, 80, 82, 82, 88, 96, 117, 128, 128, 159, 236, 236, 291, 487, 501, 508, 508, 535, 535, 538, 549], "highest_longitudinal_frequency_at_gamma_cm-1": 568, "frequencies_at_zone_boundary_cm-1": {"q = (1/2, 1/2, 0)": [20, 20, 29, 29, 40, 45, 56, 58, 60, 63, 65, 69, 71, 74, 76, 76, 78, 81, 84, 89, 97, 119, 128, 128, 159, 236, 236, 291, 489, 502, 508, 513, 535, 541, 549, 558], "q = (1/2, 0, 1/2)": [25, 34, 39, 51, 52, 57, 59, 60, 61, 64, 66, 66, 67, 69, 71, 77, 80, 82, 89, 89, 102, 118, 128, 129, 190, 257, 259, 309, 489, 506, 507, 512, 536, 540, 544, 548], "q = (0, 0, 1) ≡ (1, 0, 0)": [30, 30, 31, 31, 31, 45, 52, 55, 55, 56, 66, 69, 70, 76, 81, 81, 82, 82, 83, 91, 94, 118, 128, 128, 159, 236, 236, 291, 487, 508, 508, 527, 538, 548, 548, 548]}, "dispersion_cm-1": {"(ζ, 0, 0)": {"ζ = 0": [0, 0, 0, 30, 30, 44, 50, 57, 60, 61, 62, 74, 74, 77, 80, 80, 82, 82, 88, 93, 96, 117, 128, 129, 159, 236, 236, 291, 487, 501, 508, 511, 535, 538, 549, 568], "ζ = 1/2*": [15, 26, 30, 32, 36, 40, 49, 56, 59, 62, 65, 67, 70, 76, 76, 80, 81, 82, 86, 89, 100, 118, 128, 128, 159, 236, 236, 291, 488, 504, 506, 516, 534, 543, 548, 560], "ζ = 1": [30, 30, 31, 31, 31, 45, 52, 55, 55, 56, 66, 69, 70, 76, 81, 81, 82, 82, 83, 91, 94, 118, 128, 128, 159, 236, 236, 291, 487, 508, 508, 527, 538, 548, 548, 548]}, "(ζ, ζ, 0)": {"ζ = 0": [0, 0, 0, 30, 30, 44, 50, 57, 60, 61, 62, 74, 74, 77, 80, 80, 82, 82, 88, 93, 96, 117, 128, 129, 159, 236, 236, 291, 487, 501, 508, 511, 535, 538, 549, 568], "ζ = 1/4*": [10, 16, 27, 31, 34, 40, 52, 58, 58, 65, 65, 67, 72, 74, 77, 79, 84, 84, 87, 89, 97, 118, 128, 129, 159, 236, 236, 291, 488, 501, 508, 512, 535, 540, 548, 564], "ζ = 1/2": [20, 20, 29, 29, 40, 45, 56, 58, 60, 63, 65, 69, 71, 74, 76, 76, 78, 81, 84, 89, 97, 119, 128, 128, 159, 236, 236, 291, 489, 502, 508, 513, 535, 541, 549, 558]}, "(0, 0, ζ)": {"ζ = 0": [0, 0, 0, 30, 30, 44, 50, 57, 57, 60, 62, 74, 74, 77, 80, 80, 82, 82, 88, 96, 101, 117, 128, 128, 159, 236, 236, 310, 487, 501, 508, 508, 535, 535, 538, 549], "ζ = 1/2*": [21, 21, 52, 52, 52, 54, 56, 57, 63, 63, 66, 67, 67, 67, 72, 76, 86, 86, 86, 92, 97, 117, 129, 129, 190, 257, 257, 312, 487, 509, 509, 510, 540, 540, 540, 550], "ζ = 1": [30, 30, 31, 31, 31, 45, 52, 55, 55, 56, 66, 69, 70, 76, 81, 81, 82, 82, 83, 91, 94, 118, 128, 128, 159, 236, 236, 291, 487, 508, 508, 527, 538, 548, 548, 548]}}, "density_of_states": {"bin_width_cm-1": 40, "percent_of_modes": [10, 36, 16, 6, 2, 1, 4, 3, 0, 0, 0, 0, 11, 11, 0]}, "mean_frequency_cm-1": 190, "mean_frequency_by_element_cm-1": {"Cs": 67, "Au": 95, "O": 409}, "debye_temperature_of_the_mean_frequency_K": 365, "widest_gap_cm-1": 173, "branch_groups": [{"branches": 21, "range_cm-1": [0, 102], "kinetic_energy_percent": {"Cs": 56, "Au": 41}}, {"branches": 1, "range_cm-1": [117, 119], "kinetic_energy_percent": {"Au": 96}}, {"branches": 2, "range_cm-1": [128, 129], "kinetic_energy_percent": {"Au": 93}}, {"branches": 1, "range_cm-1": [159, 190], "kinetic_energy_percent": {"O": 96}}, {"branches": 2, "range_cm-1": [236, 259], "kinetic_energy_percent": {"O": 95}}, {"branches": 1, "range_cm-1": [291, 314], "kinetic_energy_percent": {"O": 96}}, {"branches": 1, "range_cm-1": [487, 491], "kinetic_energy_percent": {"O": 88, "Au": 12}}, {"branches": 3, "range_cm-1": [501, 527], "kinetic_energy_percent": {"O": 94}}, {"branches": 4, "range_cm-1": [533, 568], "kinetic_energy_percent": {"O": 95}}], "zero_point_energy_meV_per_atom": 35.4, "vibrational_free_energy_meV_per_atom": {"50 K": 34, "100 K": 26, "200 K": -1, "298 K": -38, "600 K": -192, "1000 K": -455}, "vibrational_entropy_J_per_K_mol_atoms": {"50 K": 9.1, "100 K": 19.1, "200 K": 31.8, "298 K": 40.3, "600 K": 56.6, "1000 K": 69.1}, "isochoric_heat_capacity_J_per_K_mol_atoms": {"50 K": 12.0, "100 K": 16.4, "200 K": 20.3, "298 K": 22.3, "600 K": 24.1, "1000 K": 24.6}, "isochoric_specific_heat_at_298_K_J_per_g_K": 0.193, "mean_on_site_force_constant_N_per_m": {"Cs": 39, "Au": 209, "O": 181}, "rms_displacement_along_one_axis_at_298_K_Å": {"Cs": 0.14, "Au": 0.125, "O": 0.138}, "rms_displacement_along_one_axis_at_0_K_Å": {"Cs": 0.046, "Au": 0.038, "O": 0.062}, "rms_displacement_by_axis_at_298_K_Å": {"Cs": {"c": 0.136, "perpendicular to c": 0.142}, "Au": {"c": 0.134, "perpendicular to c": 0.119}, "O": {"c": 0.157, "perpendicular to c": 0.127}}}, "ground_state": {"method": "r²SCAN+rVV10", "program": "dft", "energy_above_hull_meV_per_atom": 0, "magnetic_order": "none"}, "notes_on_the_results": {"notes": ["The zone's boundary is listed only where a wave doubles the cell. The softest mode there has 65% of its kinetic energy on Au and 30% on Cs, and moves the atoms mostly along c.", "The remaining notes are on the crystal's structure and ground state.", "Learned potentials relaxed some other structures of this formula and put them higher, and DFT didn't calculate them, so one may still be lower."]}, "run_times": {"this_property": ["r²SCAN+rVV10 single point, 26 runs: from 12 s (12 atoms, 128 k-points) to 52 s (24 atoms, 64 k-points) on 16 vCPUs (AMD EPYC), summing to 13 min.", "r²SCAN DFPT permittivity and Born charges with their ground state (12 atoms, 45 k-points, further k-points of its own for the field's response): 19 s on 16 vCPUs (AMD EPYC).", "phonopy, phonon spectrum and thermal properties from given force constants (12 atoms): 3 s on 4 vCPUs (AMD EPYC).", "phonopy, phonon density of states from given force constants (12 atoms): 2 s on 4 vCPUs (AMD EPYC).", "phonopy, phonon dispersion from given force constants (12 atoms): 2 s on 4 vCPUs (AMD EPYC).", "Together these used 3.6 vCPU-hours."]}}